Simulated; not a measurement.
{"formula": "DyPtSb", "space_group": "F-43m", "property": "point defect", "of": {"defect": "C on Sb's site"}, "method": {"name": "HSE06 supercell at one k-point, with the atoms held where r²SCAN left them after a search in PBEsol, and corrected for its size", "program": "VASP 6.6.1, with our DFT code for the band gap and the permittivities, and pydefect 0.10.1 for the correction"}, "notes": ["Charges from +1 to −1 were calculated, in a supercell of 48 atoms whose images lie 11.4 Å apart. There, at one mean-value k-point, away from Γ, VASP relaxed nine defect structures with PBEsol, and then, with r²SCAN, the best at each charge that the defect held. A relaxation stops, often at its first step in the second functional, once it is predicted to gain under 4 meV more in the first or 8 meV in the second, and that gain is counted. One that runs out of steps may have up to 50 meV left. The size correction (after Kumagai and Oba) uses a static permittivity of 19.4. Across a direct gap of only 0.44 eV that permittivity may be too large, and so the correction too small.", "This method can miss carriers that trap themselves on low-spin Co in its oxides, so it may miss one on Pt here, and a shallow level may in truth be deep.", "Only the nearest neighbours are listed, so longer bonds may be left out.", "A shallow level's depth isn't the hybrid's own, since the model takes its mass and permittivity from the study in r²SCAN.", "The remaining notes are on the crystal's structure and ground state.", "Dy is calculated as trivalent, with its 4f electrons held in the core, so their moment and levels are left out. Its PAW file is pslibrary's, regenerated with an added f projector that was set by agreement with VASP.", "The ground state's band edges weren't searched for again with spin–orbit coupling, so its gap with that may be too wide. The ground state's two gaps alone don't show whether spin–orbit coupling has inverted the bands.", "With spin–orbit coupling a gap in r²SCAN is usually too narrow, unless the bands are inverted, so it needn't be nearer the real one than the gap without.", "The ground state's values with spin–orbit coupling are our DFT code's without it, plus the changes that VASP finds in r²SCAN, since our DFT code can't add it with our PAW files that hold 4f electrons in the core."], "caution": "The crystal's structure or ground state is in some doubt; see the notes after the results.", "values": {"host_band_gap_eV": 0.77, "stable_charges": [0, -1], "transition_levels": [{"charges": "0/-1", "above_valence_band_eV": 0.01, "below_conduction_band_eV": 0.76, "kind": "shallow acceptor"}]}, "structure": {"cell": {"a": 6.568}, "sites": [["Dy", "4a", 0, 0, 0], ["Pt", "4c", 0.25, 0.25, 0.25], ["Sb", "4b", 0.5, 0.5, 0.5]], "relaxed_in": "r²SCAN", "starting_structure": "a calculated one from the Materials Project"}, "ground_state": {"method": "r²SCAN", "program": "our DFT code", "energy_above_hull_meV_per_atom": 0, "magnetic_order_without_4f_moments": "none"}, "notes_on_the_results": {"notes": ["VASP then ran HSE06 on two of the defect's structures and on the perfect cell, with the atoms held. Those are the states that were stable in r²SCAN or might become so, and the hybrid hasn't tested any other charge. The valence-band top is the perfect cell's highest level, moved by r²SCAN's step from its k-point to the true top, and the gap of 0.8 eV is HSE06's by our DFT code. These values leave out spin–orbit coupling, which narrows the ground state's gap by 0.24 eV. The 4f electrons of Dy are held in the core, so any band edge, level or trapping that they would bring is left out.", "As the Fermi level rises through the gap, the defect's charge goes from 0 to −1. (0/−1) is shallow: no deeper state of its hole was found, and a hydrogen-like model with a calculated band mass of 0.32 free-electron masses binds it by roughly 0.012 eV. No positive state was found to be stable in the gap.", "Counting from the valence-band top, the study from r²SCAN's energies, in the same gap, has (0/−1) shallow, about 0.012 eV from the valence-band top by a hydrogen-like model.", "At a charge of −1, it has 4 Pt at 2.86 to 2.93 Å and 6 Dy at 3.10 to 3.15 Å, where Sb had 4 Pt at 2.84 Å and 6 Dy at 3.28 Å.", "The remaining notes are on the crystal's structure and ground state.", "Without spin–orbit coupling, a narrow gap in r²SCAN of a compound of Sb, Te, Hg or Tl can be too wide as well as too narrow."], "on_the_method": {"known_error": "Only two deep acceptors' levels were checked, which were 0.06 and 0.13 eV deeper than measured."}}, "run_times": {"this_property": ["Our DFT code, r²SCAN single point (3 atoms, 5×5×5 k-mesh): 4 s on 4 vCPUs (AMD EPYC).", "Our DFT code, HSE06 single point (3 atoms, 6×6×6 k-mesh): 10 s on 16 vCPUs (AMD EPYC).", "Our DFT code, r²SCAN single point with band energies (3 atoms, 7×7×7 k-mesh, bands at 4 k-points): 5 s on 4 vCPUs (AMD EPYC).", "Our DFT code, r²SCAN DFPT Γ-point phonons, permittivity and Born charges with their ground state (3 atoms, 8×8×8 k-mesh, 10×10×10 non-uniform k-mesh for the field's response in a reduced basis): 2.3 min on 4 vCPUs (AMD EPYC).", "pydefect, finite-size charge corrections, 9 runs: 2 to 3 s each on 4 vCPUs (AMD EPYC), summing to 20 s.", "Its runs, timed or not, include those on the perfect crystal, and the semilocal search for the defect's structures."]}}